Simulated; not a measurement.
{"formula": "Zn5Co19O32", "space_group": "R3m", "property": "relaxed structure and formation energy", "method": {"name": "r²SCAN+U (U = 2.3 eV on Co)", "program": "dft", "known_error": "On oxides and halides with a U in our tests, it missed measured formation enthalpies by 0.03 eV per atom and volumes by 1% on average. Its competing phases and elements may have used any of our builds. Put on one zero, their energies agreed within 0.13 meV per atom in nine of ten, but about one magnetic run in fifty ended in another state."}, "notes": ["A learned potential took the relaxation's first steps, and DFT finished it. No distortion of lower symmetry was looked for, except any that an order of spins or orbitals brings, so the crystal may be unstable against one.", "The hull is built from a list of measured and predicted phases of these elements, in the same method. Most of those were relaxed by a learned potential and then loosely by DFT, which in a few left the potential's cell as it was.", "The energies of the metals with a U, and of O₂, F₂ and Cl₂, each have a shift that is fitted to measured formation enthalpies.", "A label such as Zn1 counts that element's sites, in the structure's order.", "The formation energy is relative to hcp Zn, Co's fitted energy and O₂'s fitted energy.", "Our list of phases has no other structure of this formula, so none was compared.", "The relaxed crystal is itself among the listed phases, one from the Materials Project.", "In our tests on oxides, the gap in r²SCAN with a U missed measured ones by 0.5 eV on average, and was about as often too wide as too narrow.", "r²SCAN+U can choose the wrong magnetic order, or give one to a crystal that really has none."], "caution": "Some of these results are doubtful; see the notes after them.", "values": {"formation_energy_eV_per_atom": -1.39, "energy_above_hull_meV_per_atom": 0, "band_gap_eV": 2.47, "density_g_per_cm3": 6.18, "volume_Å3_per_atom": 9.4, "magnetic_order": "antiferromagnetic", "kind_of_order_is_decided_in_this_method": true, "net_moment_μB_per_formula_unit": 0.0, "dimensions_of_bonding": 3, "is_polar": true, "nearest_neighbours_Å": {"Co–O": 1.91, "Zn–O": 1.94}, "neighbours": {"Zn1, Zn2, Zn3, Zn4 and Zn5": "4 O at 1.94 Å [ZnO₄ tetrahedron]", "Co1, Co3, Co4, Co7, Co8, Co9, Co10 and Co11": "6 O at 1.91 to 1.92 Å [CoO₆ octahedron, angles 83 to 97°]", "Co2, Co5 and Co6": "4 O at 1.94 to 1.95 Å [CoO₄ tetrahedron]", "O1, O2, O4, O5, O8, O9, O11, O12, O15 and O16": "3 Co at 1.91 to 1.92 Å and 1 Zn at 1.94 Å", "O3, O6, O7, O10, O13 and O14": "4 Co at 1.91 to 1.95 Å"}, "shortest_distances_of_other_pairs_Å": {"Co–Co": 2.85, "Zn–Co": 3.34, "Zn–Zn": 3.49}, "lowest_mixture_of_other_formulas": [{"formula": "ZnCo5O8", "space_group": "F-43m", "share_of_atoms": 0.75, "formation_energy_eV_per_atom": -1.374, "structure_is_by_analogy": true}, {"formula": "ZnCo2O4", "space_group": "Fd-3m", "share_of_atoms": 0.25, "formation_energy_eV_per_atom": -1.439, "structure_is_from": "the Materials Project"}], "energy_above_that_mixture_meV_per_atom": 0}, "structure": {"cell": {"a": 5.71, "c": 55.937}, "sites": [["Zn", "3a", 0, 0, 0], ["Zn", "3a", 0, 0, 0.0624], ["Zn", "3a", 0, 0, 0.25], ["Zn", "3a", 0, 0, 0.5001], ["Zn", "3a", 0, 0, 0.5625], ["Co", "3a", 0, 0, 0.1562], ["Co", "3a", 0, 0, 0.3125], ["Co", "3a", 0, 0, 0.4063], ["Co", "3a", 0, 0, 0.6562], ["Co", "3a", 0, 0, 0.7499], ["Co", "3a", 0, 0, 0.8126], ["Co", "3a", 0, 0, 0.9062], ["Co", "9b", 0.1667, 0.8333, 0.1146], ["Co", "9b", 0.1666, 0.8334, 0.3645], ["Co", "9b", 0.1666, 0.8334, 0.6145], ["Co", "9b", 0.1666, 0.8334, 0.8646], ["O", "3a", 0, 0, 0.0971], ["O", "3a", 0, 0, 0.2153], ["O", "3a", 0, 0, 0.3472], ["O", "3a", 0, 0, 0.4653], ["O", "3a", 0, 0, 0.5972], ["O", "3a", 0, 0, 0.7152], ["O", "3a", 0, 0, 0.8473], ["O", "3a", 0, 0, 0.9653], ["O", "9b", 0.1482, 0.8518, 0.1783], ["O", "9b", 0.1481, 0.8519, 0.4282], ["O", "9b", 0.1482, 0.8518, 0.6782], ["O", "9b", 0.1482, 0.8518, 0.9282], ["O", "9b", 0.1853, 0.8147, 0.3009], ["O", "9b", 0.1853, 0.8147, 0.8009], ["O", "9b", 0.1851, 0.8149, 0.0509], ["O", "9b", 0.1852, 0.8148, 0.5509]], "relaxed_in": "r²SCAN+U (U = 2.3 eV on Co)", "before_relaxation": {"source": "a calculated one from the Materials Project", "space_group": "R3m", "cell": {"a": 5.775, "c": 56.577}, "sites": [["Zn", "3a", 0, 0, 0], ["Zn", "3a", 0, 0, 0.0625], ["Zn", "3a", 0, 0, 0.2499], ["Zn", "3a", 0, 0, 0.5], ["Zn", "3a", 0, 0, 0.5625], ["Co", "3a", 0, 0, 0.1562], ["Co", "3a", 0, 0, 0.3125], ["Co", "3a", 0, 0, 0.4062], ["Co", "3a", 0, 0, 0.6562], ["Co", "3a", 0, 0, 0.7499], ["Co", "3a", 0, 0, 0.8125], ["Co", "3a", 0, 0, 0.9062], ["Co", "9b", 0.1667, 0.8333, 0.1145], ["Co", "9b", 0.1667, 0.8333, 0.3645], ["Co", "9b", 0.1666, 0.8334, 0.6146], ["Co", "9b", 0.1666, 0.8334, 0.8645], ["O", "3a", 0, 0, 0.0973], ["O", "3a", 0, 0, 0.2151], ["O", "3a", 0, 0, 0.3471], ["O", "3a", 0, 0, 0.4651], ["O", "3a", 0, 0, 0.5974], ["O", "3a", 0, 0, 0.7153], ["O", "3a", 0, 0, 0.8471], ["O", "3a", 0, 0, 0.9652], ["O", "9b", 0.1476, 0.8524, 0.1782], ["O", "9b", 0.1483, 0.8517, 0.4282], ["O", "9b", 0.1476, 0.8524, 0.6783], ["O", "9b", 0.1476, 0.8524, 0.9283], ["O", "9b", 0.1851, 0.8149, 0.3009], ["O", "9b", 0.185, 0.815, 0.8009], ["O", "9b", 0.1858, 0.8142, 0.0508], ["O", "9b", 0.1858, 0.8142, 0.5508]]}}, "notes_on_the_results": {"notes": ["Through its 4 O, each Zn shares corners with 12 Co. Through its 4 to 6 O, each Co shares edges with 0 to 6 Co, and corners with 0 to 6 Zn and 0 to 12 Co (Co–O–Co 120 to 121°).", "Occupations of the d shells' natural orbitals, out of 1 for each spin, with U = 2.3 eV on Co: Co1, 0.99 × 3, 0.33 × 2 in both spins; Co2, majority 0.99 × 5 and minority 0.98 × 2, 0.11 × 3; Co3, 0.99 × 3, 0.33 × 2 in both spins; Co4, 0.99 × 3, 0.33 × 2 in both spins. Other sites are left out.", "The electrons with a U may settle in several states, and this is the lowest that a search found in this cell.", "Whether the band gap is direct is left open, since the calculated cell, of 112 atoms, is nearly 4 copies of a smaller one, whose bands it folds together."]}, "run_times": {"relaxation_and_ground_state": ["The learned potential PET-OMat, first guess at the structure, which DFT may not use (56 atoms): 15 s on 4 vCPUs (AMD EPYC).", "r²SCAN+U single point, 9 runs (56 atoms, spin-polarised): from 3.2 min (49 k-points, light settings) to 55 min (16 k-points) on 16 vCPUs, summing to 2.4 h.", "r²SCAN+U single point (56 atoms, 16 k-points, light settings): 7.2 min on 4 vCPUs (Intel Xeon).", "r²SCAN+U search for the lowest filling of the orbitals, 3 runs (spin-polarised, light settings): from 8.3 min (112 atoms, 6 k-points) to 1.9 h (56 atoms, 16 k-points) on 16 vCPUs (AMD EPYC), summing to 3.6 h.", "r²SCAN+U single point, 31 runs (spin-polarised): from 15 s (56 atoms, 16 k-points) to 12 min (112 atoms, 64 k-points) on 16 vCPUs, summing to 57 min.", "r²SCAN+U relaxation (56 atoms, 16 k-points, spin-polarised, 5 steps): 45 s on 16 vCPUs (Intel Xeon).", "r²SCAN+U single point with band energies, 2 runs (112 atoms, 64 k-points, spin-polarised): 16 min (bands at 33 k-points) and 16 min (bands at 29 k-points) on 16 vCPUs (AMD EPYC).", "Together these used 121 vCPU-hours."]}}